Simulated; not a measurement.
{"material": "amorphous Ta₇₅Ti₂₅ oxide", "nominal_atomic_percent": {"O": 70.37, "Ta": 22.22, "Ti": 7.41}, "how_its_cells_were_made": "The learned potential PET-MAD-S 1.6 cooled 6 melts of about 99 atoms (starting temperature 4000 to 4400 K) at 88 to 96 K/ps, with its pressure corrected to DFT's, to 45% of their starting temperature, and then to 300 K in a few ps. VASP, in r²SCAN+rVV10 without spin, then relaxed each glass's atoms and volume at 0 K. Springs kept the hot anions from pairing. So fast a quench leaves more disorder than a real glass has, and the composition may really crystallise or unmix.", "cell": "Number 6 of 6. One cell's values scatter about the glass's.", "atoms_in_the_cell": {"O": 69, "Ta": 22, "Ti": 7}, "structure": {"method": "A learned potential's quench, last relaxed in r²SCAN+rVV10 by our DFT code.", "cubic_cell_side_angstrom": 10.875, "positions_angstrom": {"O": [[5.98, 0.89, 1.47], [4.5, 5.57, 8.71], [5.48, 8.29, 8.59], [7.81, 9.67, 1.81], [0.05, 3.15, 9.91], [1.08, 5.35, 6.19], [9.57, 9.99, 6.57], [7.59, 2.52, 6.96], [6.19, 4.26, 5.47], [3.09, 7.62, 7.44], [4.81, 2.69, 7.46], [0.68, 9.9, 4.0], [1.06, 10.08, 1.28], [9.77, 3.54, 2.59], [6.45, 6.21, 6.76], [3.56, 7.12, 0.89], [1.78, 2.39, 8.12], [9.06, 9.09, 3.98], [2.51, 8.83, 10.07], [4.01, 5.45, 5.76], [1.26, 6.25, 9.01], [10.15, 1.33, 7.4], [7.29, 7.49, 4.51], [1.95, 7.77, 5.06], [2.5, 4.1, 9.97], [6.32, 5.41, 3.12], [0.7, 5.32, 1.08], [8.73, 10.24, 9.2], [7.69, 7.59, 10.3], [3.4, 10.06, 4.88], [5.22, 8.22, 5.82], [9.63, 5.63, 10.06], [3.97, 4.46, 1.35], [3.32, 0.93, 9.76], [6.19, 7.79, 2.06], [7.76, 8.39, 7.62], [7.01, 2.75, 3.11], [5.8, 9.45, 10.76], [9.17, 4.83, 7.13], [4.31, 6.74, 3.66], [7.13, 10.45, 6.02], [5.76, 10.52, 3.68], [9.88, 8.23, 1.75], [2.3, 4.81, 3.46], [7.82, 4.35, 0.87], [2.61, 3.11, 5.72], [5.78, 5.73, 0.18], [0.54, 0.43, 9.69], [1.91, 2.5, 0.92], [3.93, 9.61, 1.92], [8.99, 1.37, 4.72], [1.22, 9.48, 7.32], [9.69, 7.15, 6.03], [7.18, 4.71, 8.89], [10.75, 8.57, 9.14], [1.33, 0.64, 5.79], [1.46, 7.68, 2.24], [0.09, 6.07, 3.95], [4.45, 3.37, 3.71], [8.58, 4.87, 4.57], [6.39, 0.23, 8.97], [5.15, 1.49, 5.17], [1.28, 2.24, 3.45], [4.47, 10.85, 7.23], [8.79, 6.23, 2.26], [5.15, 2.84, 9.95], [3.71, 1.48, 2.48], [9.92, 0.8, 2.39], [10.63, 3.26, 5.33]], "Ta": [[4.85, 1.2, 8.7], [7.07, 9.13, 9.3], [5.14, 10.12, 5.61], [8.06, 7.97, 2.69], [2.5, 8.81, 1.12], [7.75, 5.63, 10.37], [5.44, 1.62, 3.21], [8.02, 4.3, 2.82], [2.7, 3.14, 2.56], [1.63, 1.95, 9.99], [10.42, 10.28, 8.41], [5.89, 9.92, 1.65], [4.35, 4.45, 10.21], [10.5, 9.95, 2.53], [8.49, 8.48, 5.91], [4.47, 3.3, 5.71], [1.02, 2.27, 6.42], [0.51, 4.93, 10.16], [4.82, 6.22, 1.88], [1.68, 8.04, 8.61], [8.49, 0.98, 6.39], [5.75, 6.17, 4.88]], "Ti": [[7.47, 4.43, 7.06], [1.78, 9.55, 5.43], [10.16, 5.26, 5.59], [2.21, 5.96, 4.93], [10.87, 6.57, 2.28], [10.36, 2.21, 3.58], [4.81, 7.02, 7.58]]}}, "density": {"method": "The volume that VASP's r²SCAN+rVV10 gave after the learned potential's quench.", "known_error": "It was 4% from the measured density (root mean square) in 45 oxide glasses and dense films.", "g_per_cm3": 7.0}, "thermal_conductivity": {"method": "Calculated by the harmonic theory of Allen and Feldman, in r²SCAN+rVV10 without spin, by our plane-wave PAW DFT code. That relaxed the cell's atoms again at its volume, to 0.003 eV/Å, and found its force constants by perturbation theory, at 500 eV and Γ. They were interpolated to 4×4×4 wavevectors, with the long-ranged forces of the Born charges. A mode's diffusivity sums its couplings to the others by the heat flux, and we gave that sum's delta function a Gaussian's standard deviation of 1.2 meV, which is four spacings of the lower half of the modes. The modes have Bose–Einstein statistics, and the structure is frozen at every temperature. Anharmonicity, the long free paths of sound waves, any electrons' heat and a film's interfaces are left out.", "known_error": "It usually reads low, and it failed its check on films. For about 55 bulk oxide glasses at room temperature, it gave a median 0.8 of the measured value, and 0.65 to 1.1 for eight in ten. About a quarter of those were measured as diffusivities, which we multiplied by our own heat capacities. For 19 oxide and nitride films the median was 0.8 too, but that range was 0.5 to 1.6, and it predicted the changes between one laboratory's films no better than assuming none. In–Zn and In–Ga–Zn oxides read 0.45 to 0.75, and no oxide of Hf or Zr could be checked. Other temperatures are nearly unchecked, and the cold values can be much lower still, as Si₃N₄'s was at 100 K.", "cautions": ["Some of these results are doubtful; see the notes after them."], "at_300_k_w_per_m_k": 0.762, "along_x_y_and_z_at_300_k_w_per_m_k": [0.8, 0.779, 0.706], "by_temperature_w_per_m_k": {"100 K": 0.393, "150 K": 0.531, "200 K": 0.632, "250 K": 0.706, "300 K": 0.762, "400 K": 0.834, "500 K": 0.877, "600 K": 0.903}, "notes_on_the_results": {"cautions": ["In this cell, some interpolated modes away from Γ are imaginary, and are left out."]}}, "dielectric_response": {"method": "Perturbation theory in r²SCAN+rVV10 by our DFT code, on a shifted 2×2×2 mesh, with the ions' part from the harmonic modes at Γ. One soft mode can dominate that part in a cell.", "known_error": "These weren't themselves checked against measurements. In 356 oxide cells both constants were a median 2% above those of a method in VASP, whose static constant erred by about 25% against measured oxides. That one was 1.6 to 1.8 times too high for five of nine films with much La or Zr, and only 0.4 to 0.6 of the four highest measured constants, those of Nb₂O₅, SrTa₂O₆, LaLuO₃ and a bismuth borate.", "electronic_dielectric_constant": 4.65, "static_dielectric_constant": 24.1, "mean_born_charges_e": {"O": -2.57, "Ta": 6.34, "Ti": 5.41}}, "run_times": ["r²SCAN+rVV10 relaxation, perturbation theory with a field and Allen–Feldman sums in our DFT code (98 atoms): 643 s on 16 vCPUs (AMD EPYC)."]}